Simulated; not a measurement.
{"formula": "Be(OH)2", "space_group": "P2_12_12_1", "property": "spin–orbit splittings at the band edges", "method": {"name": "r²SCAN with spin–orbit coupling", "program": "dft", "known_error": "In our tests on 11 semiconductors with no atom heavier than tellurium, r²SCAN's split-off energies were typically 5% under the measured ones (in Carrier and Wei, arXiv:cond-mat/0403409), while its gaps are usually too narrow, and its spin splittings have had only one test against measurement (Sakano et al., arXiv:1205.3005)."}, "notes": ["The bands, and so the gap, were made self-consistent with spin–orbit coupling, with no atom moved.", "The remaining notes are on the crystal's structure and ground state.", "The gap in r²SCAN is typically 20 to 30% too narrow, by our tests."], "structure": {"cell": {"a": 4.506, "b": 4.632, "c": 6.964}, "sites": [["Be", "4a", 0.0373, 0.1992, 0.1265], ["O", "4a", 0.1573, 0.9059, 0.2274], ["O", "4a", 0.1811, 0.6099, 0.5513], ["H", "4a", 0.1443, 0.0781, 0.7822], ["H", "4a", 0.2277, 0.4067, 0.5701]], "relaxed_in": "r²SCAN", "starting_structure": "a measured one from the Crystallography Open Database"}, "values": {"r²SCAN_gap_without_the_coupling_eV": 6.21, "r²SCAN_gap_with_the_coupling_eV": 6.21, "valence_top_at": "Γ", "conduction_bottom_at": "Γ", "valence_spin_splitting_meV": 0, "valence_spin_splitting_coefficient_α_eV_Å": "under 0.05", "conduction_spin_splitting_meV": 0, "conduction_spin_splitting_coefficient_α_eV_Å": "under 0.05"}, "ground_state": {"method": "r²SCAN", "program": "dft", "energy_above_hull_meV_per_atom": 0, "magnetic_order": "none"}, "notes_on_the_results": {"notes": ["Without the coupling, neither edge is a threefold level that lies clear of the other bands, so no split-off energy is given.", "Spins at the valence edge: the band's two branches lie within 1 meV of each other. Near Γ they have no splitting that is linear in k, or one with a coefficient under 0.05 eV Å.", "Spins at the conduction edge: the band's two branches lie within 1 meV of each other. Near Γ they have no splitting that is linear in k, or one with a coefficient under 0.05 eV Å."]}, "run_times": {"this_property": ["r²SCAN+SOC single point with band energies (20 atoms, 72 k-points, with a search for the band edges over many further k-points): 17 s on 16 vCPUs (AMD EPYC)."]}}